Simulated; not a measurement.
{"property": "binding of a point defect to a dislocation", "host": "Si", "host_structure": "diamond-cubic", "dislocation": "Frank partial of vacancy type", "burgers_vector": "1/3⟨111⟩, 3.14 Å long", "line": "⟨110⟩", "fault_plane": "{111}", "form": "5/7 ring, with every atom fourfold (rings as seen along the line), which in r²SCAN lies 0.07 eV/Å above the lowest form found", "defect": "N in place of Si", "series": ["Substitutes for Si, and its vacancy, at the Frank partial of vacancy type in Si, by defect", "N in place of Si at the dislocations of Si, by dislocation", "Substitutional N at the Frank partial of vacancy type in diamond-cubic elements, by host"], "definition": "The defect's energy in the perfect crystal less that at its best place found at the core, each over the same cell without it, so that a positive value means attraction. The defect is defined by the atoms added and removed, and may take any shape. The main value has the Fermi level at the middle of each method's own gap, and on each side the charge that HSE06 makes stable there, among those found. The cores' own bands keep their filling.", "cell": "A periodic cell of 616 atoms, 15.4 Å long along the line, has two straight dislocations of opposite sign, joined by a ribbon of intrinsic stacking fault. Each lies 16 Å from the nearest other, and the cell was strained to cancel its mean stress, except along the line. One dislocation takes the defect.", "method": "Plane-wave PAW DFT in our DFT code, at 0 K, with no vibrations or spin–orbit coupling. Every run has a cutoff of 330 eV (the middle of its fade, and below the program's default for many elements) and Gaussian smearing of 0.01 eV. r²SCAN relaxed the structures, at its own lattice. The values in HSE06 and a dielectric-dependent r²SCAN hybrid (8.5% exact exchange, which is 1/ε∞ in r²SCAN) are single points on those. Each supercell's energy follows our DFT code's search for lower electronic states, magnetic ones included. The reference is a perfect supercell of 576 atoms with the same length along the line. Forces are under 0.02 eV/Å, at the k-point (¼, ¼, ¼). Charged cells have Kumagai and Oba's correction, with r²SCAN's static permittivity (a mean of 11.7), and the two cells are aligned by the potential at the atoms farthest from the cores. A charge counts only where our own test finds its carriers bound to the defect, and not spread through the cell or along a core. A carrier that only a hybrid's own relaxation would trap is missed.", "search": "At the core the learned potential PET-MAD made 65 relaxations, from unlike sites and from random leaps. At each charge of the main search another learned potential relaxed 45 starts. DFT relaxed 10 structures: the lowest of those and some sites picked for their strain or bonding, and at other charges its own lowest. The perfect crystal was searched likewise, with 12 in DFT.", "known_errors": "This kind of calculation missed its small check against measurements. In Si, r²SCAN binds neutral O 44% and neutral B 90% more strongly than measured, and neutral Au 53% more weakly, though measurements average over sites. A weaker check of sites, mostly against images of nitride alloys, passed with 9 of 10: in eight cases in GaN, AlN and diamond (four from one experiment) r²SCAN puts the solute on the observed side of the core, as its size alone would, and in GaN it picks the dislocation that gathers more Al, but not the one that gathers more Mg. Binding energies in other hosts, and the charge levels, are unchecked. In 15 repeats, a cell with 1.8 times the atoms changed r²SCAN's binding by 0.025 eV (3%) on average, and by up to 0.08 eV (20%) for a charged dopant in GaAs. In 5, a longer line changed it by 0.016 eV (1%) on average. In 29 random cases, two searches from different seeds, one twice as wide and neither with exchanges of atoms, gave main values within 0.05 eV in 25. For a vacancy and an interstitial in SiC they differed by 0.6 and 0.7 eV (19 and 66%). In 6 cases the energy at some charge differed by over 0.1 eV, so the other charges and the levels are less sure. On 67 bindings in 14 semiconductors, r²SCAN in VASP differed by 0.024 eV (2%) on average, and at most by 0.18 eV (43%), for Cu in InP. That leaves out five in which VASP ended in another spin state, and those in which it gave no value. In 58 tests of r²SCAN, PBEsol and RPBE on small cells, these settings gave forces within 0.5% of those at 600 eV with the default cores.", "charge": {"at_the_core": 0, "in_the_perfect_crystal": 0}, "binding_energy_eV": {"r²SCAN": 2.55, "HSE06": 2.57, "dielectric-dependent r²SCAN hybrid": 2.61}, "agreement": "All find attraction. They span 0.06 eV, or 2% of their mean size.", "by_charge": {"+1": {"r²SCAN at the core": "3 Si at 1.77–1.79 Å, 0.0 μB", "r²SCAN in the perfect crystal": "4 Si at 2.02–2.03 Å, 0.0 μB", "binding_eV": {"r²SCAN": 2.57, "HSE06": 2.48}}, "0": {"r²SCAN at the core": "3 Si at 1.77–1.79 Å, 1.0 μB", "r²SCAN in the perfect crystal": "3 Si at 1.84 Å, 1.0 μB", "binding_eV": {"r²SCAN": 2.55, "HSE06": 2.57}}, "−1": {"r²SCAN at the core": "3 Si at 1.76–1.78 Å, 0.0 μB", "r²SCAN in the perfect crystal": "3 Si at 1.82–1.83 Å, 0.0 μB", "binding_eV": {"r²SCAN": 2.66, "HSE06": 2.69}}, "−3": {"r²SCAN at the core": "not calculated", "r²SCAN in the perfect crystal": "leaves electrons in a band"}}, "charge_levels": {"about": "Transitions between the charges that count, in eV above the perfect crystal's valence edge, so with no shallow, hydrogen-like ones. HSE06 has only the charges that r²SCAN makes stable, or nearly so, in or near its gap, at the core or in the crystal. The core's are given only within the window in which the clean core stays neutral, as judged by the clean array's bands and by opening a bond to trap two carriers.", "r²SCAN": {"crystal's_gap": 0.77, "in_the_perfect_crystal": {"+1/0": 0.14, "0/−1": 0.68}, "window": [0.15, 0.54], "at_the_core": "none found", "binding_eV_with_the_Fermi_level_at_the_window's_ends": [2.56, 2.55]}, "HSE06": {"crystal's_gap": 1.15, "in_the_perfect_crystal": {"+1/0": 0.45, "0/−1": 0.94}, "window": [0.17, 0.92], "at_the_core": {"+1/0": 0.35, "0/−1": 0.81}, "binding_eV_with_the_Fermi_level_at_the_window's_ends": [2.48, 2.68]}}, "by_place": {"about": "r²SCAN's binding at each unlike place that it relaxed, with the charge +1 there and in the perfect crystal. It leaves out 2 where the defect didn't hold that charge or the other dislocation changed, which may be lower.", "columns": ["x from the core's middle (Å)", "y", "the clean site's volume (% over the crystal's)", "nearest atoms", "binding (eV)"], "rows": [[-1.3, 1.4, -5.0, "3 Si at 1.77–1.79 Å", 2.57], [-3.1, -1.3, -9.9, "4 Si at 1.89–1.99 Å", 2.36], [-3.1, 0.8, -10.0, "4 Si at 1.91–1.97 Å", 2.35], [-7.3, 10.8, 0.2, "4 Si at 1.98–2.09 Å", -0.02, "between the dislocations"]]}, "structures_in_r²SCAN": {"about": "Of the main states. Atoms are given in Å from the guest, with z along the line, and at the core y normal to {111}. The crystal's nearest neighbours are 2.36 Å apart. A Löwdin charge depends on its basis, and suits only a comparison of the two places.", "clean_core": {"period_ang": 3.85, "in_7.70_ang_of_line": {"rings_of_3_4_5_or_7_atoms": {"5": 4, "7": 6}, "atoms_without_their_four_usual_neighbours": {}}, "shortest_and_longest_bonds_ang": {"Si–Si": [2.26, 2.56]}, "least_and_greatest_bond_angle_deg": [85, 134]}, "at_the_core": {"ang_from_the_core's_middle": 1.9, "side": "the extra half-plane's (compressed)", "clean_site's_Voronoi_volume_percent_over_the_crystal's": -5.0, "clean_site's_neighbours": {"Si": 4}, "electron's_potential_energy_at_the_clean_site_over_the_far_atoms'_eV": 0.25, "nearest_atoms": "3 Si at 1.77–1.79 Å", "ang_off_its_site": 0.8, "host_atoms_that_moved_over_0.3_bonds": 0, "Lowdin_charge_e": -0.91, "moment_added_to_the_cell_muB": 1.0, "guest's_Hirshfeld_moment_muB": 0.01, "atoms": ["N 0.00 0.00 0.00", "Si -1.69 -0.42 0.30", "Si 0.45 1.71 0.15", "Si 0.81 -1.17 -1.08", "Si -1.74 -2.70 0.34", "Si 0.37 -0.22 -3.25", "Si -2.92 0.26 -1.54", "Si -0.48 2.91 -1.67", "Si 1.19 -1.71 2.75", "Si 2.79 2.12 0.07", "Si -0.45 2.77 2.13", "Si -2.71 0.25 2.26", "Si -0.54 -3.13 -1.59", "Si 2.81 -2.18 -0.18", "Si -1.90 -0.49 -3.43", "Si -0.54 -3.23 2.26", "Si -2.78 2.52 -1.66", "Si 0.59 2.05 -3.60"]}, "in_the_perfect_crystal": {"nearest_atoms": "3 Si at 1.84 Å", "ang_off_its_site": 0.58, "host_atoms_that_moved_over_0.3_bonds": 0, "Lowdin_charge_e": -0.86, "moment_added_to_the_cell_muB": 1.0, "guest's_Hirshfeld_moment_muB": 0.07, "relaxation_volume_from_the_cell's_pressure_ang3": -18.7, "atoms": ["N 0.00 0.00 0.00", "Si 1.11 -0.78 -1.25", "Si -1.64 -0.78 0.33", "Si 0.19 1.80 0.33", "Si 1.47 -1.04 2.55", "Si 0.24 -0.17 -3.36", "Si -0.85 2.92 -1.48", "Si -3.04 -0.17 -1.48", "Si -0.80 2.80 2.30", "Si -2.91 -0.18 2.30", "Si -1.84 -3.20 0.45", "Si 2.40 2.80 0.45", "Si 1.32 -3.20 -1.36", "Si 3.46 -0.18 -1.36", "Si -3.08 2.18 -1.50", "Si 0.25 2.18 -3.42", "Si -1.97 -0.96 -3.42"]}}, "run_times": ["r²SCAN relaxation of the host alone in the dipole's cell, with a search for lower electronic states, in our DFT code (616 atoms): 462 s on 32 vCPUs (AMD EPYC).", "a search of a defect's sites and shapes, with the learned potential PET-MAD, 2 runs (576 to 616 atoms): 181 to 262 s each on 16 vCPUs (AMD EPYC, Intel Xeon).", "r²SCAN relaxation of the defect in the dipole's cell, with a search for lower electronic states, in our DFT code, 10 runs (616 atoms): 30 to 152 s each on one H100.", "relaxations with a learned potential, and not DFT, 8 runs (576 to 616 atoms): 3 to 13 s each on one shared H100.", "r²SCAN relaxation of the host after the guest has left, in the dipole's cell, with a search for lower electronic states, in our DFT code, 3 runs (616 atoms): 32 to 33 s each on one H100.", "HSE06 single point of the defect in the dipole's cell, with a search for lower electronic states, in our DFT code, 3 runs (616 atoms): 56 to 60 s each on one H100.", "HSE06 single point of the host alone in the dipole's cell, with a search for lower electronic states, in our DFT code (616 atoms): 51 s on one H200.", "r²SCAN relaxation of carriers that the clean core traps, in the dipole's cell, with a search for lower electronic states, in our DFT code, 2 runs (616 atoms): 401 to 707 s each on 32 vCPUs (AMD EPYC).", "dielectric-dependent r²SCAN hybrid single point of the defect in the dipole's cell, with a search for lower electronic states, in our DFT code (616 atoms): 73 s on one H100.", "dielectric-dependent r²SCAN hybrid single point of the host alone in the dipole's cell, with a search for lower electronic states, in our DFT code (616 atoms): 67 s on one H200.", "r²SCAN relaxation of the host alone in the perfect supercell, with a search for lower electronic states, in our DFT code (576 atoms): 321 s on 32 vCPUs (AMD EPYC).", "r²SCAN relaxation of the defect in the perfect supercell, with a search for lower electronic states, in our DFT code, 12 runs (576 atoms): 27 to 77 s each on one H100.", "HSE06 single point of the defect in the perfect supercell, with a search for lower electronic states, in our DFT code, 3 runs (576 atoms): 46 to 64 s each on one H100.", "HSE06 single point of the host alone in the perfect supercell, with a search for lower electronic states, in our DFT code (576 atoms): 47 s on one H100.", "dielectric-dependent r²SCAN hybrid single point of the defect in the perfect supercell, with a search for lower electronic states, in our DFT code (576 atoms): 62 s on one H100.", "dielectric-dependent r²SCAN hybrid single point of the host alone in the perfect supercell, with a search for lower electronic states, in our DFT code (576 atoms): 56 s on one H200."]}